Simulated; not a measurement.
{"formula": "Ti5Ni2Ge", "space_group": "I4/mcm", "property": "orbital make-up of the electronic states", "method": {"name": "r²SCAN, with Löwdin's projections of the states", "program": "our DFT code", "known_error": "In our tests on 61 crystals, our DFT code and VASP agreed within 0.05 eV on a centre and 1 point on a share nine times in ten, but another choice of orbitals often changes a share by 10 to 60% of itself, and typically moves a centre by 0.1 eV, or by 0.3 for an early metal's d and 0.7 for a metal's p."}, "notes": ["Our DFT code projects the states on free atoms' orbitals, made orthogonal by Löwdin's method, and our own script averages over energy, so counts and shares are approximate.", "A shell's centre is the mean energy of the middle 80% of its filled states, over all its element's atoms, and its marks are the means around their 10% and 90% points. Its count includes its share of the bonds, so a formally empty shell has one too.", "Energies are from the Fermi level, and states are counted down to −12 eV, or −17 for Ti 3d, Ge 4s and Ge 4p. A shell may have gaps between its marks, so its centre is a mean and needn't be a level. Weight in a distant band can pull a mark far out, and the centre too.", "Densities of states are of both spins, and are converged to about 5%, except beside narrow peaks and in dips. Those at the Fermi level are averaged over about 0.1 eV, so beside a steep edge they take in its tail.", "The rest of the states lies in shells that aren't named, such as most elements' outer s, or in no orbital, as between the atoms. Most metals' empty p shells aren't projected on, so their neighbours' counts and shares take in part of that weight."], "structure": {"cell": {"a": 6.174, "c": 12.665}, "sites": [["Ti", "4c", 0, 0, 0], ["Ti", "16l", 0.157, 0.657, 0.1534], ["Ni", "8h", 0.3658, 0.8658, 0], ["Ge", "4a", 0, 0, 0.25]], "relaxed_in": "r²SCAN", "starting_structure": "a calculated one from the Alexandria database"}, "values": {"filled_shells": {"Ti 3d": {"electrons_per_atom": 2.9, "centre_eV": -1.6, "lower_mark_eV": -3.8, "upper_mark_eV": -0.2}, "Ni 3d": {"electrons_per_atom": 8.8, "centre_eV": -2.61, "lower_mark_eV": -3.6, "upper_mark_eV": -1.4}, "Ge 4s": {"electrons_per_atom": 1.4, "centre_eV": -9.2, "lower_mark_eV": -9.7, "upper_mark_eV": -6.0}, "Ge 4p": {"electrons_per_atom": 3.4, "centre_eV": -3.08, "lower_mark_eV": -4.6, "upper_mark_eV": -1.3}}, "states_at_the_fermi_level_per_eV_per_atom": 0.95, "mean_states_per_eV_per_atom_in_ranges_from_the_fermi_level": {"−1.5 to 0 eV": 0.99, "−0.3 to 0 eV": 1.14, "0 to 0.3 eV": 1.02, "0 to 1.5 eV": 1.02}, "shares_at_the_fermi_level_percent": {"Ti 3d": 78, "Ni 3d": 11, "Ge 4p": 1, "the rest": 9}, "states_at_the_fermi_level_per_eV_per_atom_of_its_element": {"Ti 3d": 1.18, "Ni 3d": 0.42, "Ge 4s": 0.011, "Ge 4p": 0.11}}, "ground_state": {"method": "r²SCAN", "program": "our DFT code", "energy_above_hull_meV_per_atom": 69, "magnetic_order": "none"}, "notes_on_the_results": {"notes": ["Within 1.5 eV of the Fermi level the density of states, per eV and atom and averaged over about 0.1 eV, is highest (1.62) at +0.70 eV. It stays above half of that from −0.42 to +0.97 eV. Within 1.5 eV of the Fermi level it is lowest (0.46) at +1.45 eV."]}, "run_times": {"this_property": ["Our DFT code, r²SCAN single point with density of states (16 atoms, 7×7×7 k-mesh, 12×12×12 k-mesh for the density of states): 60 s on 16 vCPUs (Intel Xeon)."]}}